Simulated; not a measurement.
{"formula": "Cu2HgGeSe2S2", "space_group": "C2", "property": "effective masses", "method": {"name": "HSE06 with spin–orbit coupling for the holes and without phonons, as the bare bands' conductivity masses, averaged over each edge's carriers at 300 K", "program": "dft"}, "notes": ["The remaining notes are on the crystal's structure and ground state.", "The ground state's two gaps alone don't show whether spin–orbit coupling has inverted the bands.", "r²SCAN puts Cu's and Ag's filled d levels too high, so such a compound's gap is typically 0.6 to 1.1 eV too narrow, and can close."], "caution": "Some of these results are doubtful; see the notes after them.", "structure": {"cell": {"a": 12.109, "b": 5.641, "c": 5.655, "beta": 117.1}, "sites": [["Cu", "4c", 0.2503, 0, 0.28], ["Hg", "2a", 0, 0.5022, 0], ["Ge", "2b", 0, 0.0176, 0.5], ["Se", "4c", 0.1397, 0.7804, 0.8653], ["S", "4c", 0.1323, 0.234, 0.4038]], "relaxed_in": "r²SCAN", "starting_structure": "a calculated one from the Open Quantum Materials Database"}, "values": {"electron_mass_mₑ": 0.11, "electron_mass_in_the_lightest_direction_mₑ": 0.11, "electron_mass_in_the_heaviest_direction_mₑ": 0.12, "electron_density_of_states_mass_mₑ": 0.11, "effective_density_of_conduction_states_at_300_K_per_cm3": 8.7e+17, "hole_mass_mₑ": 0.53, "hole_mass_in_the_lightest_direction_mₑ": 0.28, "hole_mass_in_the_heaviest_direction_mₑ": 1.7, "hole_density_of_states_mass_mₑ": 0.65, "effective_density_of_valence_states_at_300_K_per_cm3": 1.3e+19}, "ground_state": {"method": "r²SCAN", "program": "dft", "energy_above_hull_meV_per_atom": 19, "magnetic_order": "none"}, "notes_on_the_results": {"notes": ["Electrons at 300 K, from the DFT code's levels in HSE06, without spin–orbit coupling, which in r²SCAN hardly moves the levels near the edge. The sums are on a k-mesh of 70,400 points, which is filled where there are carriers. HSE06's levels were found at 91 distinct points, and give a gap of 0.76 eV. The electrons lie in one valley at Γ.", "Over all their valleys, the conductivity mass is 0.11 mₑ at 30° from the normal to the ab plane, 0.11 along b and 0.12 at 30° from a, with a harmonic mean of 0.11. The density-of-states mass is 0.11 mₑ, and so the complexity factor is 0.9, which is that mass over the conductivity mass's harmonic mean in all three directions, both unrounded, to the power 3/2. Among the calculated states within 0.1 eV of the edge, the next band lies at least 2.07 eV higher at the same wavevector.", "Holes at 300 K, from the DFT code's levels in HSE06, with spin–orbit coupling. The sums are on a k-mesh of 46,240 points, which is filled where there are carriers. HSE06's levels were found at 1,108 distinct points, and give a gap of 0.74 eV. The holes lie in one valley at Γ.", "Over all their valleys, the conductivity mass is 0.28 mₑ at 22° from the normal to the ab plane, 0.64 along b and 1.66 at 22° from a, with a harmonic mean of 0.53. The density-of-states mass is 0.65 mₑ, and so the complexity factor is 1.4, which is that mass over the conductivity mass's harmonic mean in all three directions, both unrounded, to the power 3/2. Among the calculated states within 0.1 eV of the edge, the next band lies at least 0.04 eV lower at the same wavevector.", "By our limits, HSE06 was made self-consistent on a thinned k-mesh here. In our tests such a mesh left light masses up to 7% off where the direct gap was under 0.8 eV.", "These values aren't quite converged: between two k-meshes the masses differ by up to 5%, and the complexity factors by up to 1%."], "on_the_method": {"known_error": "We have no test on so narrow a gap, and in our tests on 15 crystals without moments and with gaps over 1 eV, HSE06's electron masses were typically 10% from the measured ones, while holes' are less sure."}}, "run_times": {"this_property": ["HSE06 single point with band energies, 11 runs (8 atoms, 5×5×5 k-mesh): from 2.0 min (bands at 2 k-points) to 6.4 min (bands at 13 k-points) on 16 vCPUs, summing to 37 min.", "HSE06 single point (8 atoms, 5×5×5 k-mesh): 2.5 min on 16 vCPUs (Intel Xeon).", "r²SCAN single point with band energies, 2 runs (8 atoms, 32 k-points, bands at 87 k-points): 20 s each on 4 vCPUs (AMD EPYC).", "r²SCAN+SOC single point with band energies, 4 runs (8 atoms, 32 k-points): from 37 s (bands at 43 k-points) to 60 s (bands at 44 k-points) on 16 vCPUs, summing to 3.0 min.", "r²SCAN+SOC single point with band energies (8 atoms, 32 k-points, bands at 6 k-points): 31 s on 4 vCPUs (AMD EPYC).", "HSE06+SOC single point with band energies, 101 runs (8 atoms, 48 k-points): from 4.7 min (bands at 1 k-point) to 33 min (bands at 8 k-points) on 16 vCPUs, summing to 20 h.", "Together these used 329 vCPU-hours."]}}